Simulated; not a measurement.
{"formula": "Ag5Au3", "space_group": "Cmmm", "property": "optical response and colour of a metal", "method": {"name": "r²SCAN", "program": "dft", "known_error": "In our tests on 21 metals, its reflectance near 633 nm missed the measured one by 4 percentage points in the median, but by 19 to 28 in copper, TiN and AuAl₂, and in an earlier test by 38 in VN."}, "notes": ["The spectrum is that of independent particles, without local fields or spin–orbit coupling. The free electrons' damping isn't calculated, but taken as 0.1 eV. The transitions between bands are smeared by 0.1 eV, and their lifetimes, which would smooth peaks and dips, are left out.", "A reflectance is a flat surface's at normal incidence, and the colour is that of its mirror reflection in daylight. They and ε are means over polarisations. The film is free-standing and has that mean ε, and the sunlight is AM1.5G. The sphere is far smaller than the wavelength, and a value for a range is a mean over photon energy.", "r²SCAN puts the filled d bands of Ag and Au too high, so any transitions from them begin too low, in a true metal by some tenths of an eV.", "The lowest plasmon is taken as the first energy at which ε₁ rises through zero with an ε₂ under 2, or under 5 if that zero is sharp."], "structure": {"cell": {"a": 8.179, "b": 8.259, "c": 4.112}, "sites": [["Ag", "2a", 0, 0, 0], ["Ag", "4e", 0.25, 0.25, 0], ["Ag", "4j", 0, 0.249, 0.5], ["Au", "2b", 0.5, 0, 0], ["Au", "4h", 0.2498, 0, 0.5]], "relaxed_in": "r²SCAN", "starting_structure": "a calculated one from the Alexandria database"}, "values": {"unscreened_plasma_energy_of_free_electrons_eV": 8.07, "least_unscreened_plasma_energy_over_polarisations_eV": 7.95, "polarisation_of_plasmon_and_onset": "none, as they are those of the mean ε", "lowest_plasmon_eV": null, "interband_onset_eV": null, "reflectance_percent": {"450 nm": 50, "550 nm": 91, "633 nm": 94, "650 nm": 94}, "permittivity_at_633_nm": {"ε1": -16, "ε2": 2.2}, "interband_ε2": {"0.5 eV": 62, "0.75 eV": 19, "1 eV": 13, "1.25 eV": 5.9, "1.5 eV": 3.1, "2 eV": 1.3, "3 eV": 4.6, "5 eV": 4.4}, "plasmonic_quality_−ε1/ε2_at_633_nm": 7.3, "colour_CIELAB": {"L*": 95, "a*": -6, "b*": 30, "C*": 30}, "sunlight_absorbed_by_an_opaque_piece_percent": 14, "daylight_through_a_10_nm_film_percent": 62, "width_of_hyperbolic_range_eV": 0.0, "absorption_of_a_small_sphere_in_water_um2_per_um3": {"400 to 700 nm": 40, "700 to 1350 nm": 0.77}, "mean_interband_ε2_from_800_to_2500_nm": 15}, "ground_state": {"method": "r²SCAN", "program": "dft", "energy_above_hull_meV_per_atom": 3, "magnetic_order": "none"}, "notes_on_the_results": {"notes": ["The free electrons' plasma energy is 8.07 eV (8.3 along a, 8.0 along b and 8.0 along c). The mean ε₁ first rises through zero at 6.34 eV, but with an ε₂ of 2.9 that is too damped to count as a plasmon. With such a loss a zero counts only if its width is under a fifth of its energy, and this one's width is more than that energy. The mean ε has no plasmon up to 23 eV.", "Up to 8 eV, the mean ε₂ of the transitions between bands has a local peak of 5.9 at 3.5 eV. It is already over 1 at 0.3 eV, the lowest energy that is looked at, so no onset is given.", "At 633 nm, depending on the polarisation, it reflects 95% along a, 92% along b and 94% along c, a contrast of 3 points.", "Between 0.5 and 5 eV, a small sphere of it in water absorbs with its most prominent peak at 2.67 eV, where its cross-section for each volume is 83 μm² per μm³ and ε is −3.6 + 3.4i for the polarisation that absorbs most. The sphere's plasmon needs ε₁ near −3.5 and a small ε₂.", "From 6.31 eV to 6.37 eV, ε₁ is negative for one polarisation and positive for another. But to count as hyperbolic it has to be larger in size than ε₂ in both, and no such range is 0.05 eV wide. Within that stretch it comes nearest at 6.34 eV, where ε is −0.02 + 2.9i along a, 0.03 + 3.0i along b and −0.01 + 2.9i along c."]}, "run_times": {"this_property": ["r²SCAN single point with independent-particle optics (8 atoms, 448 k-points, 112-point k-mesh for the optics, 120 bands, k·p interpolation between the k-points): 74 s on 4 vCPUs (AMD EPYC)."]}}